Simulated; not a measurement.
{"material": "amorphous SiO₂/largely crystalline HfO₂ with an oxide layer of 75% La and 25% Al", "family": "dipole layers between amorphous silica and largely crystalline hafnia", "design": {"dopant": "La", "codopant": "Al", "share": 25}, "added_cations_1e14_per_cm2": {"Al": 1.81, "La": 5.44}, "method": "Learned potentials made this structure. NEP89 quenched the two films, and PET-MAD relaxed them, and then, with every mass set to 25 u, melted the middle of the stack at 5000 K, held it at 3200 K for 4.5 ps, cooled it to 1400 K in 9 ps and then to 100 K, and relaxed it. r²SCAN at 500 eV (PAW, Γ point, dipole correction) then relaxed it for up to 12 steps, towards 0.12 eV/Å. Atoms tagged 0 stayed where the potentials put them, and those tagged 2 moved as one body. The undoped stacks' and crystalline oxides' values were calculated beforehand in the DFT code, with the same PAW files. A threshold shift is the vacuum step of a blank, which is the same stack with a layer of HfO₂, less this stack's.", "check_against_measurements": "This method missed its check: for six elements, differences between mean shifts were 0.32 V off, where 0.25 was allowed and predicting no change gives 0.44. That supports a large change's direction, and not its size. The other quantities are unchecked. Measured with Al alone, in other stacks: +40 mV for each 10¹⁴/cm² (Suarez-Segovia et al., IEEE Electron Device Letters), and +0.12 V for 0.56 nm of its oxide (Zheng et al., IEEE Transactions on Electron Devices, 2022).", "limits": "There is no silicon channel, gate metal or fixed charge, and the layer was put at the interface by hand. The potentials have no explicit long-range electrostatics. PET-MAD's energies favour large dipoles more than r²SCAN's do, so it probably exaggerates differences between layers. The slab's free faces can set its gap. The melt's height is fixed by an assumed volume for each oxide, which the added thickness mostly repeats.", "note": "This is one small glass. Its step scatters from glass to glass by 0.6 to 1.2 V, depending on the layer, so only the mean of many is a prediction. A state's shares are as the DFT code divides it among the atoms, and another division would give other shares.", "zero_of_the_shifts": "The blank only adds HfO₂ to HfO₂, which should shift nothing, yet its vacuum step lies 0.26 ± 0.05 V from that of the stack with no layer, for an unknown cause. So the zero of these shifts is unsure by about that much, and those from the blank were mostly more negative than the measured ones.", "threshold_shift_of_all_cells_V": {"mean": -0.486, "standard_error": 0.073, "cells": 128, "mean_from_the_stack_with_no_layer": -0.221}, "r2SCAN": {"vacuum_step_hafnia_less_silica_eV": -1.906, "slab_gap_eV": 3.877, "highest_filled_state_shares": {"O": 0.93, "Si": 0.03, "Hf": 0.01, "La": 0.04, "Al": 0.0}, "lowest_empty_state_shares": {"O": 0.39, "Si": 0.0, "Hf": 0.61, "La": 0.0, "Al": 0.0}, "threshold_shift_V": 0.511, "largest_force_left_eV_per_angstrom": 0.057, "dopants": {"Al": {"effective_coordination_number": 3.83, "oxygen_bond_angstrom": 1.766, "share_of_its_oxygens_on_Si": 0.5, "share_of_its_oxygens_on_Hf": 0.17}, "La": {"effective_coordination_number": 5.37, "oxygen_bond_angstrom": 2.42, "share_of_its_oxygens_on_Si": 0.52, "share_of_its_oxygens_on_Hf": 0.55}}, "Si_O_Si_bridges": 40, "oxygens_on_one_Si": 16, "O_O_bonds": 0}, "structure_from_the_learned_potentials": {"cell_angstrom": [10.5, 10.5, 29.0], "elements": "O O Si O Si O O O O O Si Si O O O O O O O Si O O Si O O O O O Si O O O O Si O Si O Si O O Si O O O Si O O O Si O Si Si Si Si Si O O O O O O O O O Si Si Si Si O Si O Si O O O Hf O O O O O O O Hf Hf O O O O O Hf Hf O O O O O O Hf Hf O O Hf O Hf O O Hf Hf O Hf Hf O O Hf O Hf O O Hf O O O O O O Hf O Hf O O Hf O O O Hf O Hf Hf O O Hf Hf O O O La La O O O La O O Al O La La O Al O O O La", "tags": "11101100100001111100010011001010101110101001101101000000001100000111111121221212111222211121221111211111122112211222122221212222112211121122211211111111111111111111", "positions_angstrom": [[2.047, 3.366, 12.087], [10.192, 4.696, 9.359], [1.312, 0.638, 9.166], [2.556, 7.418, 8.565], [5.587, 1.012, 12.463], [6.112, 2.024, 11.316], [2.048, 0.667, 7.738], [3.734, 3.728, 5.805], [1.213, 9.596, 9.69], [0.396, 8.59, 7.521], [4.088, 7.032, 8.215], [5.14, 9.681, 6.686], [4.251, 5.845, 7.128], [5.581, 5.425, 18.132], [3.356, 7.297, 13.707], [3.524, 3.293, 15.07], [0.235, 7.26, 9.715], [0.784, 5.572, 11.602], [7.866, 5.01, 7.416], [4.957, 4.532, 6.489], [5.914, 10.472, 7.888], [8.209, 0.019, 9.188], [1.022, 4.642, 8.378], [4.654, 8.32, 7.425], [3.887, 9.211, 10.756], [6.432, 8.882, 10.05], [7.579, 8.41, 7.716], [7.849, 2.363, 8.155], [9.026, 1.612, 14.962], [9.134, 9.117, 5.644], [3.948, 0.991, 12.243], [1.551, 3.405, 7.467], [7.0, 4.127, 9.84], [1.189, 8.236, 8.869], [7.35, 3.998, 12.503], [10.163, 5.95, 10.468], [5.425, 7.334, 12.044], [7.139, 3.821, 8.235], [3.455, 5.539, 11.73], [9.204, 5.132, 5.273], [2.126, 4.732, 11.229], [6.347, 9.361, 5.61], [3.873, 10.435, 6.013], [2.198, 4.711, 9.56], [5.146, 8.16, 10.657], [7.524, 7.031, 5.529], [9.761, 6.045, 14.722], [10.396, 1.409, 9.052], [2.306, 0.413, 6.155], [2.345, 1.061, 10.356], [7.704, 5.474, 5.867], [7.001, 9.549, 8.711], [0.225, 5.644, 5.66], [2.143, 3.384, 5.925], [7.676, 8.526, 6.091], [5.615, 3.677, 7.706], [6.231, 4.824, 5.461], [2.024, 1.841, 5.421], [4.826, 6.925, 9.627], [8.595, 2.274, 10.692], [0.423, 7.21, 5.204], [0.58, 5.734, 7.254], [1.295, 9.807, 5.489], [1.266, 4.502, 5.096], [0.193, 8.676, 5.929], [4.342, 6.32, 12.809], [10.059, 7.594, 15.227], [8.769, 1.532, 9.262], [8.776, 6.236, 11.184], [7.278, 3.155, 11.134], [5.304, 5.473, 13.765], [3.026, 10.453, 11.369], [9.239, 6.912, 22.07], [0.497, 8.288, 14.142], [7.49, 9.664, 23.843], [5.742, 8.376, 23.463], [5.185, 8.111, 18.644], [2.244, 4.392, 21.88], [2.466, 7.924, 18.863], [3.994, 1.982, 23.902], [9.002, 3.188, 17.734], [4.048, 2.92, 20.054], [2.474, 0.382, 18.197], [9.246, 3.133, 23.468], [0.491, 0.548, 22.369], [5.748, 4.384, 21.883], [0.495, 1.982, 23.897], [7.788, 1.357, 16.125], [2.783, 2.999, 17.856], [0.472, 5.606, 20.24], [9.24, 8.376, 23.462], [9.199, 9.757, 19.79], [3.987, 9.666, 23.838], [7.491, 7.224, 23.89], [0.108, 1.422, 15.374], [0.199, 8.451, 19.594], [3.965, 5.541, 20.213], [7.476, 0.415, 20.251], [7.491, 5.793, 22.363], [7.514, 1.674, 18.186], [5.826, 0.316, 18.208], [0.502, 3.144, 19.602], [5.973, 9.529, 19.76], [0.519, 0.37, 20.243], [0.619, 6.846, 18.528], [3.989, 7.226, 23.889], [3.992, 4.421, 23.835], [2.674, 4.439, 16.407], [2.092, 9.674, 19.752], [0.487, 9.667, 23.834], [3.99, 5.795, 22.363], [9.191, 4.318, 19.643], [7.485, 5.476, 20.206], [7.496, 1.98, 23.904], [3.992, 0.548, 22.375], [0.493, 4.423, 23.831], [3.962, 6.606, 18.464], [5.745, 9.634, 21.885], [2.242, 6.914, 22.065], [5.746, 3.13, 23.47], [2.244, 1.662, 22.081], [2.039, 9.953, 12.561], [5.741, 6.908, 22.073], [7.705, 8.51, 19.275], [2.239, 9.638, 21.88], [9.244, 4.387, 21.88], [2.244, 3.134, 23.466], [5.745, 1.659, 22.088], [4.151, 1.546, 18.592], [7.552, 3.006, 19.775], [9.242, 1.663, 22.084], [7.493, 0.545, 22.376], [9.405, 5.696, 18.07], [7.444, 5.269, 15.871], [2.141, 5.404, 18.28], [2.24, 8.378, 23.459], [8.792, 3.227, 14.772], [5.864, 4.195, 19.705], [0.491, 5.797, 22.358], [7.496, 4.42, 23.838], [9.236, 9.638, 21.883], [2.246, 4.057, 19.822], [9.329, 4.6, 16.122], [0.492, 7.227, 23.885], [5.738, 1.594, 13.975], [9.15, 0.406, 18.192], [0.556, 1.727, 17.668], [6.06, 3.567, 14.967], [3.082, 9.25, 15.228], [5.727, 8.023, 15.673], [3.541, 6.37, 16.395], [6.902, 9.936, 14.692], [0.838, 4.043, 16.076], [0.299, 7.492, 16.682], [4.035, 7.794, 15.388], [5.709, 2.801, 17.943], [7.769, 6.143, 13.119], [2.09, 1.968, 13.73], [8.552, 8.203, 15.39], [2.122, 8.748, 13.859], [6.114, 10.008, 12.536], [4.035, 0.077, 20.192], [8.639, 0.636, 13.785], [7.174, 7.12, 17.309]]}, "structure_after_r2SCAN": {"cell_angstrom": [10.5, 10.5, 29.0], "elements": "O O Si O Si O O O O O Si Si O O O O O O O Si O O Si O O O O O Si O O O O Si O Si O Si O O Si O O O Si O O O Si O Si Si Si Si Si O O O O O O O O O Si Si Si Si O Si O Si O O O Hf O O O O O O O Hf Hf O O O O O Hf Hf O O O O O O Hf Hf O O Hf O Hf O O Hf Hf O Hf Hf O O Hf O Hf O O Hf O O O O O O Hf O Hf O O Hf O O O Hf O Hf Hf O O Hf Hf O O O La La O O O La O O Al O La La O Al O O O La", "tags": "11101100100001111100010011001010101110101001101101000000001100000111111121221212111222211121221111211111122112211222122221212222112211121122211211111111111111111111", "positions_angstrom": [[2.102, 3.381, 12.015], [10.206, 4.683, 9.368], [1.3, 0.644, 9.15], [2.556, 7.418, 8.565], [5.623, 1.044, 12.377], [6.139, 2.062, 11.242], [2.048, 0.667, 7.738], [3.734, 3.728, 5.805], [1.229, 9.605, 9.685], [0.396, 8.59, 7.521], [4.088, 7.032, 8.215], [5.14, 9.681, 6.686], [4.251, 5.845, 7.128], [5.691, 5.567, 17.928], [3.373, 7.408, 13.609], [3.639, 3.372, 14.993], [0.232, 7.267, 9.714], [0.815, 5.586, 11.585], [7.866, 5.01, 7.416], [4.957, 4.532, 6.489], [5.914, 10.472, 7.888], [8.196, 0.03, 9.205], [1.022, 4.642, 8.378], [4.654, 8.32, 7.425], [3.905, 9.227, 10.681], [6.459, 8.865, 10.044], [7.579, 8.41, 7.716], [7.849, 2.363, 8.155], [9.146, 1.738, 14.796], [9.134, 9.117, 5.644], [4.005, 1.01, 12.126], [1.551, 3.405, 7.467], [7.017, 4.169, 9.826], [1.189, 8.236, 8.869], [7.309, 4.044, 12.492], [10.183, 5.947, 10.461], [5.444, 7.369, 12.008], [7.139, 3.821, 8.235], [3.474, 5.577, 11.702], [9.204, 5.132, 5.273], [2.156, 4.761, 11.19], [6.347, 9.361, 5.61], [3.873, 10.435, 6.013], [2.22, 4.748, 9.529], [5.152, 8.167, 10.612], [7.524, 7.031, 5.529], [9.888, 6.19, 14.596], [10.384, 1.405, 9.041], [2.306, 0.413, 6.155], [2.379, 1.109, 10.274], [7.704, 5.474, 5.867], [7.001, 9.549, 8.711], [0.225, 5.644, 5.66], [2.143, 3.384, 5.925], [7.676, 8.526, 6.091], [5.615, 3.677, 7.706], [6.231, 4.824, 5.461], [2.024, 1.841, 5.421], [4.845, 6.912, 9.613], [8.618, 2.32, 10.689], [0.423, 7.21, 5.204], [0.58, 5.734, 7.254], [1.295, 9.807, 5.489], [1.266, 4.502, 5.096], [0.193, 8.676, 5.929], [4.349, 6.377, 12.768], [10.153, 7.738, 15.09], [8.762, 1.54, 9.271], [8.794, 6.227, 11.173], [7.298, 3.204, 11.115], [5.291, 5.562, 13.764], [3.059, 10.495, 11.263], [9.394, 7.092, 21.87], [0.53, 8.462, 13.987], [7.645, 9.844, 23.643], [5.897, 8.556, 23.264], [5.341, 8.245, 18.514], [2.399, 4.572, 21.68], [2.617, 8.089, 18.71], [4.148, 2.162, 23.702], [9.144, 3.346, 17.571], [4.217, 3.075, 19.89], [2.64, 0.543, 18.004], [9.401, 3.313, 23.268], [0.646, 0.728, 22.169], [5.902, 4.564, 21.683], [0.65, 2.162, 23.697], [7.897, 1.536, 15.959], [2.93, 3.182, 17.717], [0.598, 5.802, 20.053], [9.395, 8.556, 23.262], [9.356, 9.936, 19.589], [4.142, 9.846, 23.638], [7.646, 7.404, 23.69], [0.212, 1.51, 15.239], [0.355, 8.646, 19.38], [4.109, 5.707, 20.025], [7.633, 0.6, 20.057], [7.646, 5.973, 22.164], [7.668, 1.844, 18.024], [5.979, 0.474, 18.012], [0.646, 3.338, 19.432], [6.129, 9.703, 19.556], [0.677, 0.557, 20.043], [0.77, 7.023, 18.342], [4.144, 7.406, 23.69], [4.146, 4.601, 23.635], [2.794, 4.603, 16.238], [2.244, 9.852, 19.553], [0.642, 9.847, 23.634], [4.145, 5.975, 22.164], [9.343, 4.499, 19.444], [7.625, 5.669, 19.996], [7.65, 2.16, 23.704], [4.147, 0.728, 22.176], [0.648, 4.603, 23.631], [4.093, 6.774, 18.279], [5.9, 9.814, 21.685], [2.397, 7.094, 21.866], [5.901, 3.31, 23.27], [2.399, 1.842, 21.881], [2.064, 10.046, 12.455], [5.896, 7.088, 21.873], [7.864, 8.711, 19.054], [2.394, 9.818, 21.68], [9.399, 4.567, 21.68], [2.399, 3.314, 23.266], [5.9, 1.839, 21.888], [4.305, 1.719, 18.408], [7.698, 3.19, 19.606], [9.397, 1.842, 21.884], [7.648, 0.725, 22.177], [9.558, 5.857, 17.866], [7.572, 5.368, 15.681], [2.274, 5.569, 18.109], [2.395, 8.558, 23.259], [8.975, 3.349, 14.582], [6.008, 4.366, 19.512], [0.646, 5.977, 22.158], [7.651, 4.6, 23.638], [9.39, 9.817, 21.683], [2.408, 4.218, 19.632], [9.466, 4.715, 15.932], [0.647, 7.407, 23.686], [5.75, 1.631, 13.889], [9.309, 0.593, 18.002], [0.715, 1.889, 17.5], [6.145, 3.613, 14.868], [3.137, 9.407, 15.083], [5.806, 8.163, 15.539], [3.622, 6.551, 16.241], [7.016, 10.055, 14.592], [0.974, 4.158, 15.927], [0.443, 7.697, 16.52], [4.111, 7.968, 15.243], [5.866, 2.967, 17.762], [7.754, 6.238, 13.075], [2.207, 1.991, 13.655], [8.635, 8.312, 15.289], [2.168, 8.86, 13.74], [6.181, 10.055, 12.471], [4.192, 0.262, 20.005], [8.731, 0.746, 13.644], [7.301, 7.228, 17.155]]}, "run_times": ["melt and quench of 2 cells with the learned potential PET-MAD, 64 runs (164 atoms): 2,437 to 4,564 s each on 4 vCPUs (AMD EPYC, Intel Xeon).", "r²SCAN relaxation, 128 runs (164 atoms): 139 to 1,220 s each on 16 vCPUs (AMD EPYC, Intel Xeon).", "HSE06 single point, 4 runs (164 atoms): 522 to 1,167 s each on 16 vCPUs (AMD EPYC, Intel Xeon)."]}